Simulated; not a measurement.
{"formula": "C13H17NO3S3", "space_group": "P-1", "property": "orbital make-up of the electronic states", "method": {"name": "r²SCAN+rVV10, with Löwdin's projections of the states", "program": "our DFT code", "known_error": "In our tests on 61 crystals, our DFT code and VASP agreed within 0.05 eV on a centre and 1 point on a share nine times in ten, but another choice of orbitals often changes a share by 10 to 60% of itself, and typically moves a centre by 0.1 eV, or by 0.3 for an early metal's d and 0.7 for a metal's p."}, "notes": ["Our DFT code projects the states on free atoms' orbitals, made orthogonal by Löwdin's method, and our own script averages over energy, so counts and shares are approximate.", "A shell's centre is the mean energy of the middle 80% of its filled states, over all its element's atoms, and its marks are the means around their 10% and 90% points. Its count includes its share of the bonds, so a formally empty shell has one too.", "Energies are from the valence-band top, and states are counted down to −12 eV. A shell may have gaps between its marks, so its centre is a mean and needn't be a level. Weight in a distant band can pull a mark far out, and the centre too.", "The shares of the highest filled and the lowest empty state are means over any states that are degenerate with them. Those within 0.3 eV can differ, since a flatter band nearby can outweigh that state.", "The rest of the states lies in shells that aren't named, such as most elements' outer s, or in no orbital, as between the atoms.", "The remaining notes are on the crystal's structure and ground state.", "In a crystal of molecules, the gap in r²SCAN+rVV10 was typically 35 to 45% narrower than by G₀W₀ in our tests."], "caution": "Some of these results are doubtful; see the notes after them.", "structure": {"cell": {"a": 6.281, "b": 10.308, "c": 11.204, "alpha": 99.05, "beta": 97.81, "gamma": 98.08}, "sites": [["C", "2i", 0.0221, 0.2235, 0.4662], ["C", "2i", 0.0035, 0.4067, 0.8565], ["C", "2i", 0.0333, 0.2331, 0.9778], ["C", "2i", 0.0872, 0.7928, 0.6675], ["C", "2i", 0.1402, 0.8161, 0.4513], ["C", "2i", 0.1279, 0.3423, 0.932], ["C", "2i", 0.1923, 0.8065, 0.0501], ["C", "2i", 0.2203, 0.6382, 0.174], ["C", "2i", 0.1744, 0.1588, 0.0509], ["C", "2i", 0.2673, 0.7086, 0.6765], ["C", "2i", 0.3198, 0.7436, 0.1267], ["C", "2i", 0.3456, 0.7526, 0.4694], ["C", "2i", 0.4378, 0.7659, 0.606], ["H", "2i", 0.0341, 0.2328, 0.2752], ["H", "2i", 0.0607, 0.7907, 0.3557], ["H", "2i", 0.0791, 0.4903, 0.8207], ["H", "2i", 0.1495, 0.1607, 0.4713], ["H", "2i", 0.0792, 0.0887, 0.0946], ["H", "2i", 0.1893, 0.9242, 0.4714], ["H", "2i", 0.2189, 0.3705, 0.5778], ["H", "2i", 0.2688, 0.8889, 0.013], ["H", "2i", 0.2019, 0.6046, 0.6358], ["H", "2i", 0.1809, 0.5501, 0.4319], ["H", "2i", 0.2647, 0.1015, 0.9907], ["H", "2i", 0.3023, 0.3763, 0.9553], ["H", "2i", 0.2934, 0.2268, 0.121], ["H", "2i", 0.3384, 0.7123, 0.7716], ["H", "2i", 0.4944, 0.7761, 0.1505], ["H", "2i", 0.4696, 0.8031, 0.4251], ["H", "2i", 0.4176, 0.2815, 0.3834], ["O", "2i", 0.1186, 0.361, 0.5011], ["O", "2i", 0.3024, 0.4219, 0.2499], ["O", "2i", 0.4011, 0.3815, 0.7165], ["N", "2i", 0.3117, 0.6102, 0.4142], ["S", "2i", 0.2153, 0.9655, 0.7284], ["S", "2i", 0.3719, 0.5638, 0.2797], ["S", "2i", 0.4771, 0.0594, 0.3214]], "relaxed_in": "r²SCAN+rVV10", "starting_structure": "a measured one from the Crystallography Open Database"}, "values": {"filled_shells": {"C 2p": {"electrons_per_atom": 2.9, "centre_eV": -5.63, "lower_mark_eV": -9.9, "upper_mark_eV": -2.3}, "H 1s": {"electrons_per_atom": 0.7, "centre_eV": -6.24, "lower_mark_eV": -10.6, "upper_mark_eV": -3.3}, "O 2p": {"electrons_per_atom": 4.8, "centre_eV": -4.66, "lower_mark_eV": -8.5, "upper_mark_eV": -2.4}, "N 2p": {"electrons_per_atom": 3.8, "centre_eV": -5.62, "lower_mark_eV": -10.5, "upper_mark_eV": -1.6}, "S 3p": {"electrons_per_atom": 3.2, "centre_eV": -3.72, "lower_mark_eV": -8.8, "upper_mark_eV": -0.1}}, "shares_within_0.3_eV_of_the_valence_band_top_percent": {"S 3p": 91, "C 2p": 4, "O 2p": 1, "H 1s": 1, "the rest": 3}, "shares_within_0.3_eV_of_the_conduction_band_bottom_percent": {"S 3p": 71, "C 2p": 11, "H 1s": 3, "O 2p": 1, "the rest": 14}, "shares_of_the_highest_filled_state_percent": {"S 3p": 90, "C 2p": 6, "O 2p": 1, "H 1s": 1, "N 2p": 1, "the rest": 2}, "shares_of_the_lowest_empty_state_percent": {"S 3p": 74, "C 2p": 7, "H 1s": 3, "O 2p": 1, "the rest": 15}}, "ground_state": {"method": "r²SCAN+rVV10", "program": "our DFT code", "energy_above_hull_meV_per_atom": 173, "magnetic_order": "none"}, "notes_on_the_results": {"notes": ["What a shell has below the lowest energy that is counted, as in the 2s bands of N, O and F, is left out, so its count can be short. That limit may run through a band here, so the marks and centres of H 1s and N 2p may depend on it.", "The remaining notes are on the crystal's structure and ground state.", "Its volume ends 16% smaller and its cell's c ends 7% shorter than in the measured structure from which it began. The calculation leaves out thermal and zero-point expansion."]}, "run_times": {"this_property": ["Our DFT code, r²SCAN+rVV10 single point with density of states (74 atoms, 36 k-points, 270-point k-mesh for the density of states): 2.4 min on 16 vCPUs (AMD EPYC)."]}}